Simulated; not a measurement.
{"formula": "GaF3", "space_group": "Pnma", "property": "electric field gradients and quadrupole couplings", "method": {"name": "r²SCAN", "program": "dft", "known_error": "In our tests on 74 crystals, 83 quadrupole couplings of various elements lay typically 10% from the measured ones, and within 25% four times in five, though small ones can be far off."}, "notes": ["The gradients are for atoms at rest. Vzz is the tensor's principal value of largest size. A coupling is the size of eQVzz/h, for the isotope's tabulated quadrupole moment Q (Stone, IAEA, INDC(NDS)-0833, 2021). A site's number counts its element's sites in the structure's order.", "The remaining notes are on the crystal's structure and ground state.", "The gap of a halide in r²SCAN is typically 25 to 35% too narrow, by our tests."], "values": {"sites": {"Ga": {"Vzz_1e21_V_per_m2": -0.31, "asymmetry": 0.37, "Vzz_axis": "at 40° to its shortest bond (to F)", "isotope": "69Ga", "quadrupole_coupling_size_MHz": 1.3, "highest_NQR_line_MHz": 0.664}, "F1": {"Vzz_1e21_V_per_m2": 14.8, "asymmetry": 0.21}, "F2": {"Vzz_1e21_V_per_m2": 14.9, "asymmetry": 0.19}}}, "structure": {"cell": {"a": 5.217, "b": 7.247, "c": 5.004}, "sites": [["Ga", "4a", 0, 0, 0], ["F", "4c", 0.0214, 0.25, 0.106], ["F", "8d", 0.1989, 0.0524, 0.6941]], "relaxed_in": "r²SCAN", "starting_structure": "a calculated one from the Open Quantum Materials Database"}, "ground_state": {"method": "r²SCAN", "program": "dft", "energy_above_hull_meV_per_atom": 0, "magnetic_order": "none"}, "notes_on_the_results": {"notes": ["By Löwdin's projections, Ga's p orbital along the axis of Vzz holds 0.35 electrons, and the two across it 0.35 each on average. These counts move charge from anions to cations, so they compare only between sites with like neighbours, and to about 0.03 electron. In our tests an imbalance of under 0.2 electron followed the gradient poorly.", "The remaining notes are on the crystal's structure and ground state.", "The crystal's relaxation began in space group Pna2_1 with 16 atoms in the primitive cell, and ended within 0.03 Å of the higher symmetry of space group Pnma."]}, "run_times": {"this_property": ["r²SCAN single point with electric field gradients (16 atoms, 200 k-points): 24 s on 4 vCPUs (Intel Xeon).", "r²SCAN single point (16 atoms, 200 k-points): 52 s on 4 vCPUs (Intel Xeon).", "Together these used 5.1 vCPU-minutes."]}}